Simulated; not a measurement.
{"material": "amorphous Si₃₅Te₆₅", "nominal_atomic_percent": {"Si": 35.0, "Te": 65.0}, "how_its_cells_were_made": "A learned potential (a NEP) cooled 6 melts of about 100 atoms (starting temperature 1200 K) at 0.7 K/ps, under 0.3 GPa, and another, PET-MAD, annealed them. VASP, in r²SCAN+rVV10 without spin, then relaxed each glass's atoms and volume at 0 K. The melts were cooled under a load, which was chosen to bring six trial glasses near their measured densities. So fast a quench leaves more disorder than a real glass has, and the composition may really crystallise or unmix.", "cell": "Number 6 of 6. One cell's values scatter about the glass's.", "atoms_in_the_cell": {"Si": 35, "Te": 65}, "structure": {"method": "A learned potential's quench, last relaxed in r²SCAN+rVV10 by our DFT code.", "cubic_cell_side_angstrom": 15.152, "positions_angstrom": {"Si": [[1.36, 14.08, 6.72], [5.22, 0.22, 1.87], [8.59, 0.08, 2.14], [5.54, 0.17, 6.62], [3.45, 7.55, 6.4], [4.2, 1.63, 5.39], [7.69, 10.24, 8.31], [12.77, 5.19, 7.64], [11.67, 11.2, 14.94], [14.61, 3.99, 9.73], [1.86, 5.85, 1.4], [9.57, 4.51, 10.2], [9.35, 6.77, 3.72], [11.41, 12.75, 13.14], [7.1, 3.51, 12.68], [13.89, 2.76, 0.84], [0.01, 3.62, 14.26], [0.17, 2.32, 12.33], [13.14, 12.08, 7.16], [3.92, 12.48, 0.59], [10.99, 2.0, 2.51], [4.42, 8.32, 10.32], [9.11, 8.6, 1.04], [4.67, 0.28, 8.78], [7.63, 12.36, 7.25], [14.17, 10.63, 12.83], [8.13, 14.3, 8.46], [14.69, 14.46, 14.48], [8.47, 6.38, 12.99], [10.86, 12.19, 7.78], [2.9, 9.41, 1.67], [6.05, 0.23, 14.75], [6.75, 5.59, 11.59], [14.95, 12.06, 14.63], [0.36, 10.3, 6.31]], "Te": [[1.93, 12.01, 5.27], [8.92, 4.65, 4.94], [8.33, 8.77, 13.8], [2.8, 10.19, 10.76], [13.64, 6.35, 9.7], [14.73, 3.65, 7.22], [0.61, 8.84, 11.97], [9.68, 11.06, 1.36], [12.66, 2.5, 4.32], [12.99, 12.16, 11.22], [1.78, 0.91, 5.18], [3.87, 7.28, 0.83], [2.18, 10.96, 14.66], [2.37, 3.87, 15.08], [4.99, 2.65, 9.41], [2.36, 14.33, 9.05], [1.66, 3.72, 10.86], [4.58, 6.68, 12.26], [8.53, 2.66, 2.85], [5.29, 13.17, 13.77], [7.91, 4.68, 14.79], [8.95, 2.35, 11.39], [10.91, 14.63, 2.78], [14.63, 0.47, 1.64], [10.68, 6.16, 11.77], [4.61, 3.74, 6.78], [7.37, 8.01, 2.77], [14.93, 7.23, 0.88], [4.95, 2.45, 3.08], [10.89, 3.58, 8.24], [13.52, 11.59, 1.48], [14.04, 5.76, 13.68], [1.72, 5.02, 3.84], [13.99, 14.48, 6.92], [4.67, 9.69, 6.03], [7.51, 5.6, 9.2], [6.37, 9.96, 10.47], [1.3, 0.11, 12.86], [10.9, 6.94, 1.71], [5.34, 12.82, 6.34], [6.39, 14.26, 10.28], [14.74, 10.85, 8.65], [2.91, 14.41, 1.79], [10.59, 14.38, 9.02], [10.25, 7.93, 5.84], [12.67, 6.62, 5.57], [1.05, 9.01, 3.17], [6.79, 13.82, 3.11], [10.09, 10.18, 9.18], [1.03, 7.93, 6.87], [9.03, 12.93, 12.53], [13.86, 4.49, 2.77], [9.55, 12.11, 5.62], [7.88, 1.0, 6.77], [13.26, 10.58, 5.14], [7.09, 8.42, 6.63], [12.29, 15.01, 13.83], [3.93, 6.48, 8.65], [8.6, 0.13, 14.75], [13.2, 2.28, 10.96], [5.14, 1.96, 13.14], [4.95, 10.81, 2.16], [12.32, 9.09, 13.7], [4.26, 6.05, 4.5], [11.45, 3.01, 0.26]]}}, "density": {"method": "The volume that VASP's r²SCAN+rVV10 gave after the learned potential's quench.", "known_error": "It was about 4% under the measured density in 32 chalcogenide glasses and films.", "g_per_cm3": 4.43}, "thermal_conductivity": {"method": "Calculated by the harmonic theory of Allen and Feldman, in r²SCAN+rVV10 without spin, by our plane-wave PAW DFT code. That relaxed the cell's atoms again at its volume, to 0.003 eV/Å, and found its force constants by perturbation theory, at 300 eV and Γ. They were interpolated to 4×4×4 wavevectors, with the long-ranged forces of the Born charges. A mode's diffusivity sums its couplings to the others by the heat flux, and we gave that sum's delta function a Gaussian's standard deviation of 0.35 meV, which is four spacings of the lower half of the modes. The modes have Bose–Einstein statistics, and the structure is frozen at every temperature. Anharmonicity, the long free paths of sound waves, any electrons' heat and a film's interfaces are left out.", "known_error": "It usually reads low, and it failed its check on changes. For about 35 chalcogenide glasses and films at room temperature, it gave a median of about 0.75 of the measured value, and 0.6 to 1.15 for eight in ten. Most bulk selenides read about 0.7, as did Ge₂Sb₂Te₅, the best-measured film, while one laboratory's films and two Te-rich glasses mostly read high. It followed the changes among bulk Ge–Ga–Se glasses, but among like tellurides it did worse than assuming none. Other temperatures are unchecked, and many such glasses soften or crystallise below 600 K.", "at_300_k_w_per_m_k": 0.119, "along_x_y_and_z_at_300_k_w_per_m_k": [0.141, 0.116, 0.101], "by_temperature_w_per_m_k": {"100 K": 0.107, "150 K": 0.113, "200 K": 0.116, "250 K": 0.118, "300 K": 0.119, "400 K": 0.12, "500 K": 0.121, "600 K": 0.121}}, "dielectric_response": {"method": "Perturbation theory in r²SCAN+rVV10 by our DFT code, on one shifted k-point, with the ions' part from the harmonic modes at Γ. One soft mode can dominate that part in a cell.", "known_error": "These weren't checked against measurements, and defect levels in a quenched cell's gap can inflate them. In 99 chalcogenide cells the electronic constant was a median 6% above that of a method in VASP, and the static one 9%. In this cell, the program warned that the k-points may be too few for this response.", "electronic_dielectric_constant": 9.36, "static_dielectric_constant": 12.9, "mean_born_charges_e": {"Si": 1.66, "Te": -0.89}}, "run_times": ["r²SCAN+rVV10 relaxation, perturbation theory with a field and Allen–Feldman sums in our DFT code (100 atoms): 931 s on 16 vCPUs (AMD EPYC)."]}